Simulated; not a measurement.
{"molecule": "Hf(SH)4", "what": "How tetrakis(sulfanyl)hafnium ionises, takes up an electron and breaks into ions, in the gas", "formula": "H4HfS4", "ligands": {"SH": "sulfanyl"}, "about": "Each species is calculated as one molecule in vacuum, in its lowest form found. Molecules are chosen to fill series, and some have never been made.", "series": ["The ions of M(SH)4, in the gas", "The ions of HfX4, in the gas", "The ions of HfH₄₋ₙ(SH)ₙ, in the gas", "The ions of Hf(SH)ₙ, in the gas", "Ions by the loss of SH from M(SH)4, in the gas", "Ions by the loss of X from HfX4, in the gas", "Ions by the loss of SH from Hf(SH)ₙ, in the gas"], "method": {"program": "PySCF 2.15.1, with density fitting. Our own code converges most of its orbitals, by direct minimisation, moves the atoms, and does some of its sums in a faster order.", "structures": "Relaxed in ωB97X-D3(BJ) and def2-TZVP (def2-SVP on C and H past 12 atoms), with core potentials beyond Kr, and with diffuse s and p functions for an anion. Differences of its forces gave the harmonic vibrations. Hirshfeld's charges and spins rest on spherical, spin-restricted Hartree–Fock atoms in their ground configurations, with fractional fillings.", "search": "A neutral's shapes, conformers and spins were searched with the learned potential OrbMol-v2, and then with DFT. Each ion was relaxed in its likely spins, first in def2-SVP, from the neutral's structure, from forms that the potential proposed and, with up to 8 atoms, from stretched and bent ones. It's the lowest form that any start reached, even if its bonds changed. Other isomers weren't searched for, and may lie lower.", "energies": "Differences of single points on those structures, with all electrons and scalar relativity (X2C), in x2c-TZVPPall with diffuse s, p and d functions (on H, x2c-TZVPall with a diffuse s). Each electronic state is the lowest found in ωB97X-D3(BJ), and the other methods start from it. Open shells are unrestricted, and so is a singlet where that was found to lower it. The main method is ωB97M-V, whose VV10 term is added after convergence, and B2GP-PLYP is a double hybrid. Each species has the spin that is lowest in ωB97M-V, unless all three other functionals put another lower. PBE0, and r²SCAN more so, tend to spread a hole or an extra electron too widely, which makes such ions too stable. An anion counts only if it holds its electron, in ωB97M-V and at its own structure, since the energy of one that doesn't depends on the basis.", "CCSD(T)": "On BHandHLYP's determinant of the same state, in x2c-QZVPPall with diffuse s to f functions (on H, x2c-TZVPPall with diffuse s and p). The empty orbitals are cut to the natural ones with fillings over about 10⁻⁴, and MP2 adds the rest. The valence is correlated, with the outer core of groups 1 to 12 and the filled d shell of groups 13 and 14. It isn't extrapolated to a complete basis.", "shared_terms": "Every method's value includes the same spin–orbit shift, from two-component X2C with Boettger's screening, in a split-valence basis, with 30% exact and 70% non-collinear Slater exchange, whose spin part is scaled where a transition metal's spin would otherwise change. In tests that scaling itself lowered a state by up to 0.14 eV (2% of an ionisation energy), and which states had it isn't recorded. The shift can also miss much of a degenerate level's lowering, which matters most in small radicals of heavy metals. Adiabatic values and thresholds are for 0 K, with the same unscaled zero-point energies. Vertical ones have none. An affinity is positive where the anion lies below the neutral.", "neutrals_whose_search_was_refined_in_PBE0-D3(BJ)_in_dft": ["Hf(SH)4", "Hf(SH)3", "SH"]}, "checks_against_measurements": ["On 24 measured vertical ionisation energies of transition metals' compounds (d⁰ and d¹⁰ halides and oxides, metallocenes and two carbonyls), ωB97M-V is off by a mean of 0.22 eV (2.3%), which passes the limit of 5% that was set beforehand, as do its trends. It had no case like this one, so this counts as unchecked.", "On 23 measured adiabatic ionisation energies of transition metals' compounds (small oxides, carbonyls, Cp compounds and three monofluorides), ωB97M-V is off by a mean of 0.22 eV (2.9%), which passes the limit of 5% that was set beforehand, as do its trends. It had no case like this one, so this counts as unchecked.", "On 36 measured adiabatic electron affinities of transition metals' compounds (mostly oxides and carbonyls, with only two halides), ωB97M-V is off by a mean of 0.20 eV (9.8%), which passes the limit of 12% that was set beforehand, as do its trends. It had no case like this one, so this counts as unchecked.", "On 14 measured vertical detachment energies (two thirds of them of metal halides' closed-shell anions), ωB97M-V is off by a mean of 0.13 eV (2.7%), but that is too few to judge. It gave no value for 1 more. Its mean signed error is -2.0%, and its largest is 0.22 eV. Its differences between related molecules are 17% off, and 5 of the 5 that are clearly not zero have the right sign. The other methods' mean errors are PBE0-D3(BJ) 11.1% on 14, r²SCAN-D4 15.0% on 14, B2GP-PLYP-D3(BJ) 5.4% on 14, CCSD(T) 1.2% on 14.", "On 16 measured thresholds of dissociative ionisation (of halomethanes, three hydrides and three carbonyls), ωB97M-V is off by a mean of 0.25 eV (2.1%), which passes the limit of 3% that was set beforehand, as do its trends. It had no case like this one, so this counts as unchecked.", "Vertical affinities and the other thresholds have no check of their own."], "check_of_the_search": "120 of these molecules, of up to 25 atoms, were drawn at random and calculated again from other starts, with twice the search. Of 63 main-group ones, 59 kept their ionisation energies and adiabatic affinity within 0.05 eV (about 0.5% of an ionisation energy), and in 1 a value changed by over 0.2 eV or only one search found the ion. Of 57 with a transition metal, 54 kept their ionisation energies and adiabatic affinity within 0.05 eV (about 0.5% of an ionisation energy), and in none a value changed by over 0.2 eV or only one search found the ion.", "check_in_a_second_code": "Psi4 1.11 repeated ωB97M-V's single points for 56 small molecules drawn at random, from its own first guess and with no search for the electronic state. Of 99 adiabatic ionisation energies and affinities, 88 agree within 0.02 eV (about 0.2% of an ionisation energy, or 1% of an affinity), and 9 differ by over 0.1 eV. In 8 of those Psi4's total energies are the higher, as they would be if it stopped in a higher state. The median difference is 0.3 meV. ", "ionisation": {"vertical_ionisation_energy": {"eV": {"ωB97M-V": 9.96, "PBE0-D3(BJ)": 9.49, "r²SCAN-D4": 9.23, "B2GP-PLYP-D3(BJ)": 9.77, "CCSD(T)": 9.95}, "agreement": "They agree on its sign, and span 0.73 eV (7% of ωB97M-V's).", "of_which_eV": {"spin–orbit": -0.01}}, "adiabatic_ionisation_energy": {"eV": {"ωB97M-V": 9.22, "PBE0-D3(BJ)": 9.0, "r²SCAN-D4": 8.96, "B2GP-PLYP-D3(BJ)": 9.13, "CCSD(T)": 9.27}, "agreement": "They agree on its sign, and span 0.31 eV (3% of ωB97M-V's).", "of_which_eV": {"zero-point": 0.01, "spin–orbit": 0.0}}, "the_ion's_relaxation_from_the_neutral's_structure_in_ωB97M-V_eV": -0.76, "the_orbital_that_is_emptied_in_ωB97M-V": {"percent_on": {"S 3p": 94}, "rms_radius_Å": 2.3, "without_that_electron_it_is_a": "doublet"}}, "attachment": {"vertical_electron_affinity": {"eV": {"ωB97M-V": 0.73, "PBE0-D3(BJ)": 0.7, "r²SCAN-D4": 0.64, "B2GP-PLYP-D3(BJ)": 0.53, "CCSD(T)": 0.59}, "agreement": "They agree on its sign, and span 0.20 eV (27% of ωB97M-V's).", "of_which_eV": {"spin–orbit": 0.02}}, "adiabatic_electron_affinity": {"eV": {"ωB97M-V": 1.24, "PBE0-D3(BJ)": 1.25, "r²SCAN-D4": 1.22, "B2GP-PLYP-D3(BJ)": 1.11, "CCSD(T)": 1.19}, "agreement": "They agree on its sign, and span 0.14 eV (11% of ωB97M-V's).", "of_which_eV": {"zero-point": 0.01, "spin–orbit": -0.01}}, "anion's_vertical_detachment_energy": {"eV": {"ωB97M-V": 1.65, "PBE0-D3(BJ)": 1.66, "r²SCAN-D4": 1.65, "B2GP-PLYP-D3(BJ)": 1.51, "CCSD(T)": 1.55}, "agreement": "They agree on its sign, and span 0.15 eV (9% of ωB97M-V's).", "of_which_eV": {"spin–orbit": 0.01}}, "the_ion's_relaxation_from_the_neutral's_structure_in_ωB97M-V_eV": -0.54, "the_extra_electron's_orbital_in_the_relaxed_anion_in_ωB97M-V": {"percent_on": {"Hf 5d": 74, "H 1s": 12, "beyond the free atoms' filled and partly filled shells": 11}, "rms_radius_Å": 1.8, "without_that_electron_it_is_a": "singlet"}}, "breaking": {"a_threshold_is": "The least energy that an electron has to bring, for two parts at rest in their lowest forms. An ion can appear later than that, since no barrier or rate of breaking is calculated, and attachment happens only at the molecule's resonances, which aren't calculated either. A negative threshold means that the step gives out energy. To break a bond into neutrals or an ion pair, an electron usually has to excite the molecule first, which can take several eV more than the energy given. Only the breaks that are listed were calculated, and another, such as one within a ligand or the loss of H2 or HX, may need less.", "breaks": [{"parts": [{"species": "Hf(SH)3", "name": "tris(sulfanyl)hafnium", "spins": {"Hf(SH)3": "doublet", "Hf(SH)3⁺": "singlet", "Hf(SH)3⁻": "singlet"}, "in_ωB97M-V_eV": {"adiabatic ionisation energy": 6.98, "adiabatic electron affinity, to Hf(SH)3⁻ (rearranged)": 3.53}, "notes": ["Hf(SH)3⁻ has 1 stretched or broken S–H bond (3.37 Å) and 1 new Hf–H contact at a bonding distance (1.89 Å).", "In the search's def2-SVP, the lowest form with the neutral's bonds is a triplet 2.6 eV higher, which may not be a minimum."]}, {"species": "SH", "name": "sulfanyl radical", "spins": {"SH": "doublet", "SH⁺": "triplet", "SH⁻": "singlet"}, "in_ωB97M-V_eV": {"adiabatic ionisation energy": 10.39, "adiabatic electron affinity": 2.27}}], "thresholds": [{"bond dissociation energy at 0 K": "Hf(SH)4 → Hf(SH)3 + SH", "eV": {"ωB97M-V": 4.12, "PBE0-D3(BJ)": 4.11, "r²SCAN-D4": 4.08, "B2GP-PLYP-D3(BJ)": 4.22, "CCSD(T)": 4.12}, "agreement": "They agree on its sign, and span 0.14 eV (3% of ωB97M-V's).", "of_which_eV": {"zero-point": -0.1, "spin–orbit": -0.01}}, {"dissociative ionisation": "e⁻ + Hf(SH)4 → Hf(SH)3⁺ + SH + 2 e⁻", "eV": {"ωB97M-V": 11.11, "PBE0-D3(BJ)": 11.03, "r²SCAN-D4": 11.04, "B2GP-PLYP-D3(BJ)": 11.11, "CCSD(T)": 11.09}, "agreement": "They agree on its sign, and span 0.08 eV (1% of ωB97M-V's).", "of_which_eV": {"zero-point": -0.07, "spin–orbit": -0.02}, "dissociation_energy_of_Hf(SH)4⁺_into_these_in_ωB97M-V_eV": 1.88}, {"dissociative ionisation": "e⁻ + Hf(SH)4 → Hf(SH)3 + SH⁺ + 2 e⁻", "eV": {"ωB97M-V": 14.51, "PBE0-D3(BJ)": 14.46, "r²SCAN-D4": 14.46, "B2GP-PLYP-D3(BJ)": 14.51, "CCSD(T)": 14.46}, "agreement": "They agree on its sign, and span 0.05 eV (0% of ωB97M-V's).", "of_which_eV": {"zero-point": -0.11, "spin–orbit": 0.02}, "dissociation_energy_of_Hf(SH)4⁺_into_these_in_ωB97M-V_eV": 5.29}, {"dissociative attachment": "e⁻ + Hf(SH)4 → Hf(SH)3⁻ (rearranged) + SH", "eV": {"ωB97M-V": 0.59, "PBE0-D3(BJ)": 0.67, "r²SCAN-D4": 0.61, "B2GP-PLYP-D3(BJ)": 0.61, "CCSD(T)": 0.48}, "agreement": "They agree on its sign, and span 0.19 eV (32% of ωB97M-V's).", "of_which_eV": {"zero-point": -0.12, "spin–orbit": -0.02}, "dissociation_energy_of_Hf(SH)4⁻_into_these_in_ωB97M-V_eV": 1.83}, {"dissociative attachment": "e⁻ + Hf(SH)4 → Hf(SH)3 + SH⁻", "eV": {"ωB97M-V": 1.86, "PBE0-D3(BJ)": 1.92, "r²SCAN-D4": 1.88, "B2GP-PLYP-D3(BJ)": 2.04, "CCSD(T)": 1.87}, "agreement": "They agree on its sign, and span 0.18 eV (10% of ωB97M-V's).", "of_which_eV": {"zero-point": -0.11, "spin–orbit": 0.02}, "dissociation_energy_of_Hf(SH)4⁻_into_these_in_ωB97M-V_eV": 3.1}, {"ion pair": "e⁻ + Hf(SH)4 → Hf(SH)3⁺ + SH⁻ + e⁻", "eV": {"ωB97M-V": 8.84, "PBE0-D3(BJ)": 8.84, "r²SCAN-D4": 8.83, "B2GP-PLYP-D3(BJ)": 8.93, "CCSD(T)": 8.85}, "agreement": "They agree on its sign, and span 0.10 eV (1% of ωB97M-V's).", "of_which_eV": {"zero-point": -0.07, "spin–orbit": 0.01}}]}], "notes": ["In ωB97M-V the lowest dissociative ionisation here is e⁻ + Hf(SH)4 → Hf(SH)3⁺ + SH + 2 e⁻, at 11.11 eV. It's the lowest in the other methods too.", "In ωB97M-V the lowest dissociative attachment here is e⁻ + Hf(SH)4 → Hf(SH)3⁻ (rearranged) + SH, at 0.59 eV. It's the lowest in the other methods too.", "Of the thresholds given, the lowest whose ion keeps its own bonds is e⁻ + Hf(SH)4 → Hf(SH)3 + SH⁻, at 1.86 eV."]}, "structures": [{"species": "Hf(SH)4", "spin": "singlet", "in_ωB97X-D3(BJ)": {"parts": [{"part": "Hf", "count": 1, "Hirshfeld_charge_e": 0.53}, {"part": "SH", "count": 4, "distances_Å": {"Hf–S": 2.412}, "Hirshfeld_charge_e": -0.13}], "angles_degrees": {"S–Hf–S": [109, 110]}, "zero_point_energy_eV": 0.961, "atoms_Å": "Hf 0.000 0.000 0.000; S -1.642 1.766 0.051; H -0.678 2.617 0.451; S -0.950 -1.924 -1.103; H -1.738 -2.117 -0.028; S 1.958 0.719 -1.212; H 1.154 1.164 -2.197; S 0.628 -0.564 2.260; H 1.266 -1.650 1.784"}}, {"species": "Hf(SH)4⁺", "spin": "doublet", "⟨S²⟩_in_ωB97M-V": 0.76, "starts_relaxed": {"by the learned potential": 34, "by DFT": 3}, "in_ωB97X-D3(BJ)": {"parts": [{"part": "Hf", "count": 1, "Hirshfeld_charge_e": 0.67, "Hirshfeld_spin": -0.02}, {"part": "SH", "count": 2, "distances_Å": {"Hf–S": 2.37}, "Hirshfeld_charge_e": -0.01, "Hirshfeld_spin": 0.01}, {"part": "SH", "count": 2, "distances_Å": {"Hf–S": 2.475}, "Hirshfeld_charge_e": 0.17, "Hirshfeld_spin": 0.5}], "angles_degrees": {"S–Hf–S": [73, 112, 113, 114, 115, 120]}, "zero_point_energy_eV": 0.972, "atoms_Å": "Hf 0.000 0.000 0.000; S -1.675 1.652 0.285; H -0.935 2.612 -0.302; S -0.855 -2.294 -0.368; H -2.040 -2.053 0.226; S 1.956 0.474 -1.252; H 1.533 1.703 -1.605; S 0.407 -1.287 2.074; H 1.539 -1.857 1.618"}}, {"species": "Hf(SH)4⁻", "spin": "doublet", "⟨S²⟩_in_ωB97M-V": 0.75, "starts_relaxed": {"by the learned potential": 34, "by DFT": 3}, "in_ωB97X-D3(BJ)": {"parts": [{"part": "Hf", "count": 1, "Hirshfeld_charge_e": 0.31, "Hirshfeld_spin": 0.71}, {"part": "SH", "count": 4, "distances_Å": {"Hf–S": 2.473}, "Hirshfeld_charge_e": -0.33, "Hirshfeld_spin": 0.07}], "angles_degrees": {"S–Hf–S": [109, 111]}, "zero_point_energy_eV": 0.952, "atoms_Å": "Hf 0.000 0.000 0.000; S -1.455 1.960 0.397; H -0.540 2.801 0.915; S -1.298 -1.867 -0.973; H -0.308 -2.772 -1.088; S 1.788 0.646 -1.581; H 1.023 0.998 -2.631; S 0.962 -0.735 2.157; H -0.179 -1.017 2.812"}}], "run_times": ["ωB97X-D3(BJ) relaxations of a neutral species, with its vibrations, and its single points in four functionals and with spin–orbit coupling, and its ions at that structure, its Hartree–Fock orbitals and its dipole in small fields, in PySCF, 2 runs (7 to 9 atoms): 560 to 880 s each on 8 vCPUs (AMD EPYC).", "CCSD(T) in a quadruple-zeta basis, in PySCF, 12 runs (7 to 9 atoms): 171 to 3,912 s each on 16 vCPUs (AMD EPYC, Intel Xeon).", "search over the ions' shapes, conformers and spins, with the learned potential OrbMol-v2, 2 runs (7 to 9 atoms): 49 to 52 s each on 4 vCPUs (AMD EPYC).", "ωB97X-D3(BJ) relaxations of a cation, with its vibrations, and its single points in four functionals and with spin–orbit coupling, in PySCF, 2 runs (7 to 9 atoms): 432 to 724 s each on 8 vCPUs (AMD EPYC, Intel Xeon).", "ωB97X-D3(BJ) relaxations of an anion, with its vibrations, and its single points in four functionals and with spin–orbit coupling, in PySCF, 2 runs (7 to 9 atoms): 622 to 1,052 s each on 8 vCPUs (AMD EPYC).", "ωB97X-D3(BJ) relaxations of a neutral species, with its vibrations, and its single points in four functionals and with spin–orbit coupling, and its ions at that structure, its Hartree–Fock orbitals and its dipole in small fields, in PySCF (2 atoms): 40 s on 4 vCPUs (AMD EPYC).", "CCSD(T) in a quadruple-zeta basis, in PySCF, 3 runs (2 atoms): 8 to 18 s each on 4 vCPUs (AMD EPYC).", "ωB97X-D3(BJ) relaxations of a cation, with its vibrations, and its single points in four functionals and with spin–orbit coupling, in PySCF (2 atoms): 25 s on 4 vCPUs (AMD EPYC).", "ωB97X-D3(BJ) relaxations of an anion, with its vibrations, and its single points in four functionals and with spin–orbit coupling, in PySCF (2 atoms): 28 s on 4 vCPUs (AMD EPYC)."]}